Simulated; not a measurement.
{"formula": "K4CdV5O15Cl", "space_group": "P4", "property": "dielectric response", "method": {"name": "r²SCAN perturbation theory, at 0 K", "program": "dft", "known_error": "In our tests against measurements, in r²SCAN, electronic permittivities under 5, in transition metals' compounds, were typically 10% off (4 crystals), and static ones under 20 were 4% off (85, mostly measured at room temperature)."}, "notes": ["The indices and the reflectance, at normal incidence, hold well below the gap and above the vibrations, and the polarisability is by Clausius and Mossotti's relation. A single permittivity is a mean over directions, and the single index and the reflectance follow from the mean electronic permittivity. The principal indices are listed lowest first, and the birefringence is their spread.", "Tensors have x along a and y in the plane of a and b, and a Born tensor is that of the atom at its site's listed position, with a row for each direction of the field. An element's sites are numbered in the structure's order.", "The listed frequencies are harmonic, at Γ and transverse, with each degenerate set given once. Stability away from Γ wasn't calculated.", "The static permittivity is for a cell that keeps its shape, so it leaves out any part from a piezoelectric strain.", "The remaining notes are on the crystal's structure and ground state.", "In our tests on thirteen oxides of pentavalent V, the gap in r²SCAN was from 13% narrower than the measured one to 30% wider, and more often wider."], "values": {"static_permittivity": 15.0, "electronic_permittivity": 3.31, "ionic_permittivity": 11.7, "refractive_index": 1.82, "principal_refractive_indices": [1.67, 1.891, 1.891], "birefringence": 0.221, "reflectance_below_the_gap": 0.085, "electronic_polarisability_Å3_per_formula_unit": 45.8, "static_permittivity_tensor": [[19.0, 0, 0], [0, 19.0, 0], [0, 0, 7.13]], "electronic_permittivity_tensor": [[3.57, 0, 0], [0, 3.57, 0], [0, 0, 2.79]], "born_charges_e": [{"site": "K", "mean": 1.24, "tensor": [[1.19, -0.11, 0.07], [-0.06, 1.17, 0.03], [-0.01, -0.09, 1.35]]}, {"site": "Cd", "mean": 2.93, "tensor": [[3.09, 0.3, 0], [-0.3, 3.09, 0], [0, 0, 2.59]]}, {"site": "V1", "mean": 5.7, "tensor": [[7.47, 0.21, 0], [-0.21, 7.47, 0], [0, 0, 2.17]]}, {"site": "V2", "mean": 3.78, "tensor": [[4.98, -0.13, -0.2], [0.08, 3.6, 0.03], [-0.06, -0.21, 2.76]]}, {"site": "O1", "mean": -0.9, "tensor": [[-0.58, -0.04, 0], [0.04, -0.58, 0], [0, 0, -1.53]]}, {"site": "O2", "mean": -2.22, "tensor": [[-3.78, -2.37, 0], [-1.81, -1.99, 0], [0, 0, -0.9]]}, {"site": "O3", "mean": -1.8, "tensor": [[-1.17, 0.61, -0.19], [0.49, -3.2, 0.74], [-0.02, 0.61, -1.03]]}, {"site": "O4", "mean": -1.21, "tensor": [[-0.8, -0.08, 0.14], [-0.07, -0.61, 0.09], [0.01, 0.03, -2.21]]}, {"site": "O5", "mean": -2.52, "tensor": [[-5.24, 1.38, 0.18], [1.15, -1.53, -0.16], [0.11, -0.15, -0.79]]}, {"site": "Cl", "mean": -1.21, "tensor": [[-0.95, -0.04, 0], [0.04, -0.95, 0], [0, 0, -1.74]]}], "infrared_active_frequencies_cm-1": [36, 52, 67, 67, 78, 85, 94, 99, 104, 111, 111, 126, 136, 145, 155, 192, 198, 207, 222, 231, 257, 320, 321, 347, 357, 358, 363, 372, 470, 488, 537, 699, 845, 912, 934, 947, 959, 964, 1037], "permittivity_that_each_adds": [5.62, 0.23, 0.07, 0.03, 0.22, 0.09, 0.68, 0.41, 0.11, 0.04, 0.45, 0.06, 0.27, 0.23, 0.14, 0.29, 0.0, 0.01, 0.29, 0.05, 0.19, 0.0, 0.37, 0.02, 0.0, 0.02, 0.0, 0.25, 0.51, 0.03, 0.01, 0.67, 0.22, 0.05, 0.02, 0.0, 0.05, 0.0, 0.01], "other_optical_frequencies_cm-1": [50, 81, 100, 108, 130, 152, 231, 254, 311, 355, 411, 418, 543, 728, 911, 955], "highest_polar_longitudinal_frequency_cm-1": 1050}, "structure": {"cell": {"a": 9.086, "c": 5.341}, "sites": [["K", "4d", 0.1647, 0.3258, 0], ["Cd", "1a", 0, 0, 0.4142], ["V", "1b", 0.5, 0.5, 0.4506], ["V", "4d", 0.1441, 0.6158, 0.4774], ["O", "1b", 0.5, 0.5, 0.7472], ["O", "2c", 0, 0.5, 0.3564], ["O", "4d", 0.1239, 0.7879, 0.3736], ["O", "4d", 0.1435, 0.6124, 0.7836], ["O", "4d", 0.3074, 0.543, 0.3558], ["Cl", "1a", 0, 0, 0.899]], "relaxed_in": "r²SCAN", "starting_structure": "a measured one from the Crystallography Open Database"}, "ground_state": {"method": "r²SCAN", "program": "dft", "energy_above_hull_meV_per_atom": 0, "magnetic_order": "none"}, "notes_on_the_results": {"notes": ["Of the 11.7 that the ions add to the mean permittivity, 5.62 comes from the vibration at 36 cm⁻¹ (kinetic energy 48% K, 36% O and 11% V). The polar vibrations' mean frequency, weighted by what each adds and taken over inverse squares, is 49 cm⁻¹.", "The lowest optical vibration's kinetic energy is 48% K, 36% O and 11% V, and the highest one's 76% O and 24% V."]}, "run_times": {"this_property": ["r²SCAN DFPT Γ-point phonons, permittivity and Born charges with their ground state (26 atoms, 45 k-points, further k-points of its own for the field's response): 2.2 min on 16 vCPUs (Intel Xeon)."]}}